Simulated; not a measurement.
{"formula": "Ag5Ga2Al4", "space_group": "C2/m", "property": "optical response and colour of a metal", "method": {"name": "r²SCAN", "program": "dft", "known_error": "In our tests on 21 metals, its reflectance near 633 nm missed the measured one by 4 percentage points in the median, but by 19 to 28 in copper, TiN and AuAl₂, and in an earlier test by 38 in VN."}, "notes": ["The spectrum is that of independent particles, without local fields or spin–orbit coupling. The free electrons' damping isn't calculated, but taken as 0.1 eV. The transitions between bands are smeared by 0.1 eV, and their lifetimes, which would smooth peaks and dips, are left out.", "A reflectance is a flat surface's at normal incidence, and the colour is that of its mirror reflection in daylight. They and ε are means over polarisations. The film is free-standing and has that mean ε, and the sunlight is AM1.5G. The sphere is far smaller than the wavelength, and a value for a range is a mean over photon energy.", "r²SCAN puts the filled d bands of Ag too high, so any transitions from them begin too low, in a true metal by some tenths of an eV.", "The lowest plasmon is taken as the first energy at which ε₁ rises through zero with an ε₂ under 2, or under 5 if that zero is sharp. The strongest peak of energy loss can lie far higher. Over 8 eV ε₁ often grazes zero, so the plasmon can be many eV wide, and another zero could have counted. Its energy hasn't been tested against measurement."], "structure": {"cell": {"a": 18.868, "b": 3.008, "c": 7.147, "beta": 100.82}, "sites": [["Ag", "2a", 0, 0, 0], ["Ag", "4i", 0.2508, 0, 0.1764], ["Ag", "4i", 0.3756, 0, 0.8183], ["Ga", "4i", 0.3695, 0, 0.4559], ["Al", "4i", 0.1302, 0, 0.8627], ["Al", "4i", 0.494, 0, 0.3111]], "relaxed_in": "r²SCAN", "starting_structure": "a calculated one from the Alexandria database"}, "values": {"unscreened_plasma_energy_of_free_electrons_eV": 5.11, "least_unscreened_plasma_energy_over_polarisations_eV": 4.55, "polarisation_of_plasmon_and_onset": "in the direction in which the crystal conducts best", "lowest_plasmon_eV": 11.09, "interband_onset_eV": null, "reflectance_percent": {"450 nm": 73, "550 nm": 75, "633 nm": 76, "650 nm": 76}, "permittivity_at_633_nm": {"ε1": -23, "ε2": 27}, "interband_ε2": {"0.5 eV": 111, "0.75 eV": 78, "1 eV": 63, "1.25 eV": 53, "1.5 eV": 45, "2 eV": 25, "3 eV": 10, "5 eV": 3.1}, "plasmonic_quality_−ε1/ε2_at_633_nm": 0.86, "colour_CIELAB": {"L*": 89, "a*": 1, "b*": 2, "C*": 2}, "sunlight_absorbed_by_an_opaque_piece_percent": 25, "daylight_through_a_10_nm_film_percent": 16, "width_of_hyperbolic_range_eV": 0.0, "absorption_of_a_small_sphere_in_water_um2_per_um3": {"400 to 700 nm": 10, "700 to 1350 nm": 2.4}, "mean_interband_ε2_from_800_to_2500_nm": 66}, "ground_state": {"method": "r²SCAN", "program": "dft", "energy_above_hull_meV_per_atom": 109, "magnetic_order": "none"}, "notes_on_the_results": {"notes": ["The free electrons' plasma energy is 5.11 eV (5.4 along b, 5.3 at 22° from a and 4.6 at 11° from c). The plasmon is given for light polarised in the direction in which the crystal conducts best. With the transitions between bands, the lowest plasmon lies at 11.09 eV, where that polarisation's ε₁ rises through zero and ε₂, with the free electrons' part, is 1.1.", "For light polarised in the direction in which the crystal conducts best, the ε₂ of the transitions between bands is already over 1 at 0.3 eV, the lowest energy that is looked at, so no onset is given. A clear window, in which it stays under 1 just above the plasmon, is looked for only where the plasmon lies under 5 eV.", "At 633 nm, depending on the polarisation, the reflectance runs from 71 to 81%, a contrast of 10 points.", "The absorption of a small sphere of it in water has no strong, clear peak between 0.5 and 5 eV, but rises to 156 μm² per μm³ by 5 eV. The sphere's plasmon needs ε₁ near −3.5 and a small ε₂.", "From 0.99 eV to 1.36 eV, ε₁ is negative for one polarisation and positive for another. But to count as hyperbolic it has to be larger in size than ε₂ in both, and no such range is 0.05 eV wide. Within that stretch it comes nearest at 1.20 eV, where ε is −52 + 54i along b and 16 + 54i at 16° from c."]}, "run_times": {"this_property": ["r²SCAN single point with independent-particle optics (11 atoms, 360 k-points, 180-point k-mesh for the optics, 128 bands, k·p interpolation between the k-points): 40 s on 16 vCPUs (Intel Xeon)."]}}